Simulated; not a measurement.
{"formula": "MgV3O8", "space_group": "P2_1/c", "property": "effective masses", "method": {"name": "r²SCAN+U without spin–orbit coupling or phonons, as the bare bands' conductivity masses, averaged over each edge's carriers at 300 K", "program": "The DFT code and BoltzTraP2 26.3.1"}, "notes": ["A carrier's mass is the harmonic mean over directions.", "The distance to the next band is the least at one k-point, among the states within 0.1 eV of the edge.", "A density-of-states mass is that of one band with both spins which would hold as many carriers.", "The moments are held in their order, which a real crystal may have lost at 300 K. Another order, even of nearly the same energy, can halve or double a heavy mass.", "Values are capped at 50 mₑ. A heavier mass is only rough, and the interpolation's noise can make it far too light.", "These masses can depend strongly on the U, and with the same U two codes differed by a quarter in one of our tests. Real carriers in such a crystal may hop as small polarons, which are left out.", "The remaining notes are on the crystal's structure and ground state.", "r²SCAN+U can choose the wrong magnetic order, or give one to a crystal that really has none.", "A U can give moments to a compound with one d electron that really has none, as it does the metal SrVO₃, and VO₂, whose ions really pair."], "caution": "Some of these results are doubtful; see the notes after them.", "values": {"electron_mass_mₑ": 5.5, "electron_masses_by_direction_mₑ": {"at 2° from c": 3.1, "at 2° from the normal to the bc plane": 6.4, "along b": 14}, "electron_density_of_states_mass_mₑ": 4.2, "effective_density_of_conduction_states_at_300_K_per_cm3": 2.2e+20, "conduction_bottom_at": "Γ", "distance_to_the_next_conduction_band_of_its_spin_eV": 0.0, "distance_to_the_conduction_bottom_of_the_other_spin_eV": 0.06, "hole_mass_mₑ": 35, "hole_masses_by_direction_mₑ": {"at 2° from c": 16, "along b": "over 50", "at 2° from the normal to the bc plane": "over 50"}, "hole_density_of_states_mass_mₑ": 13, "effective_density_of_valence_states_at_300_K_per_cm3": 1.2e+21, "valence_top_at": "Γ", "distance_to_the_next_valence_band_of_its_spin_eV": 0.0, "distance_to_the_valence_top_of_the_other_spin_eV": 1.38}, "structure": {"cell": {"a": 7.733, "b": 8.546, "c": 10.354, "beta": 119.47}, "sites": [["Mg", "4e", 0.2021, 0.1853, 0.3842], ["V", "4e", 0.2107, 0.5015, 0.1843], ["V", "4e", 0.2382, 0.6792, 0.8997], ["V", "4e", 0.2754, 0.5074, 0.6221], ["O", "4e", 0.1075, 0.1557, 0.7152], ["O", "4e", 0.1306, 0.6682, 0.2311], ["O", "4e", 0.1886, 0.5041, 0.007], ["O", "4e", 0.1887, 0.6666, 0.5154], ["O", "4e", 0.2034, 0.1526, 0.0235], ["O", "4e", 0.2151, 0.5032, 0.7642], ["O", "4e", 0.461, 0.0148, 0.8039], ["O", "4e", 0.4787, 0.6937, 0.9888]], "relaxed_in": "r²SCAN+U (U = 1 eV on V)", "starting_structure": "a calculated one from the Materials Project"}, "ground_state": {"method": "r²SCAN+U", "program": "dft", "energy_above_hull_meV_per_atom": 3, "magnetic_order": "ferromagnetic", "kind_of_order_is_decided_in_this_method": false}, "notes_on_the_results": {"notes": ["Holes, whose edge lies at Γ: 16.0 mₑ at 2° from c, 63 along b and 130 at 2° from the normal to the bc plane, with a harmonic mean of 34.7. Their density-of-states mass, that of one band with both spins which would hold as many carriers as all their valleys do, is 13.3 mₑ. At the edge's own wavevector, the next band of its spin lies 0.04 eV lower. Among the states within 0.1 eV of the edge, that vertical distance falls to zero. The other spin's edge lies about 1.38 eV lower.", "The gap of these bands, 1.61 eV, is well under HSE06's, 2.94, but HSE06 can overstate the gaps of such compounds, so either may be the nearer.", "The remaining notes are on the crystal's structure and ground state.", "The magnetic order is undecided, since the lowest states are too close to rank with confidence."], "on_the_method": {"known_error": "We have no test on magnets or on bands as narrow as its electrons' and holes', whose masses depend strongly on the functional and the U, and whose real carriers often hop as small polarons."}}, "run_times": {"this_property": ["r²SCAN+U single point with band energies, 6 runs (48 atoms, 60 k-points, spin-polarised): from 35 s (bands at 1 k-point) to 5.3 min (bands at 320 k-points) on 16 vCPUs (AMD EPYC), summing to 17 min.", "BoltzTraP2, band interpolation and Boltzmann transport (48 atoms, 20 bands, 348 irreducible k-points): 5 s on 4 vCPUs (AMD EPYC).", "Together these used 4.6 vCPU-hours."]}}